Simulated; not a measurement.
{"material": "amorphous Al₅₀Ta₅₀ oxide", "nominal_atomic_percent": {"Al": 16.67, "O": 66.67, "Ta": 16.67}, "how_its_cells_were_made": "The learned potential PET-MAD-S 1.6 cooled 6 melts of about 102 atoms (starting temperature 3900 to 4300 K) at 85 to 96 K/ps, with its pressure corrected to DFT's, to 45% of their starting temperature, and then to 300 K in a few ps. VASP, in r²SCAN+rVV10 without spin, then relaxed each glass's atoms and volume at 0 K. Springs kept the hot anions from pairing. So fast a quench leaves more disorder than a real glass has, and the composition may really crystallise or unmix.", "cell": "Number 1 of 6. One cell's values scatter about the glass's.", "atoms_in_the_cell": {"Al": 17, "O": 68, "Ta": 17}, "structure": {"method": "A learned potential's quench, last relaxed in r²SCAN+rVV10 by our DFT code.", "cubic_cell_side_angstrom": 10.981, "positions_angstrom": {"Al": [[1.05, 10.08, 4.77], [2.79, 9.71, 0.4], [7.38, 8.02, 5.95], [9.92, 2.89, 9.5], [2.69, 1.45, 1.34], [6.31, 6.54, 0.04], [9.35, 2.46, 1.12], [0.17, 0.15, 10.76], [9.82, 8.51, 1.24], [9.38, 5.75, 4.35], [8.71, 2.92, 6.22], [6.72, 3.39, 10.31], [1.09, 3.33, 2.34], [10.38, 4.61, 7.14], [5.03, 0.9, 10.26], [5.57, 9.31, 9.91], [7.29, 4.95, 2.11]], "O": [[7.29, 6.68, 9.56], [6.51, 10.48, 7.33], [5.82, 7.1, 6.2], [4.21, 10.3, 10.49], [6.7, 4.78, 0.39], [7.59, 1.03, 4.04], [9.75, 1.92, 5.16], [5.28, 2.24, 3.19], [3.66, 0.37, 2.51], [2.44, 5.76, 4.58], [2.14, 8.31, 10.56], [3.54, 1.84, 10.7], [10.25, 1.64, 10.76], [10.82, 6.71, 4.55], [9.68, 5.68, 8.31], [6.03, 2.01, 0.34], [2.45, 8.79, 7.81], [0.86, 5.85, 10.9], [9.22, 10.8, 8.55], [9.56, 4.47, 5.56], [2.46, 2.41, 2.92], [1.81, 8.67, 3.9], [1.69, 0.09, 0.76], [10.55, 2.41, 2.52], [2.64, 6.42, 1.99], [0.57, 4.98, 2.52], [2.52, 0.09, 4.71], [10.26, 9.82, 0.33], [7.82, 3.14, 1.97], [8.05, 2.37, 9.62], [6.58, 10.78, 9.92], [7.68, 1.53, 6.73], [7.94, 6.57, 5.04], [8.54, 8.79, 2.41], [3.06, 4.89, 10.2], [10.64, 8.24, 8.88], [9.67, 4.03, 0.15], [3.34, 3.28, 8.01], [5.14, 1.79, 5.9], [2.85, 2.98, 5.3], [10.74, 10.61, 3.71], [6.43, 8.48, 0.19], [8.32, 8.05, 7.4], [6.33, 10.62, 1.89], [0.04, 7.43, 1.99], [6.0, 4.02, 8.83], [1.06, 4.74, 6.87], [5.02, 10.89, 4.48], [5.34, 1.53, 8.62], [4.74, 4.56, 6.11], [7.17, 3.94, 6.32], [6.76, 6.72, 1.82], [8.99, 5.44, 2.62], [7.36, 9.53, 5.08], [8.64, 0.91, 1.81], [5.4, 8.52, 3.43], [1.63, 2.93, 0.71], [0.99, 0.0, 9.18], [0.67, 3.35, 9.24], [0.35, 9.89, 6.33], [6.35, 4.82, 3.64], [5.12, 8.47, 8.49], [9.36, 7.11, 0.13], [3.41, 8.95, 1.84], [4.57, 6.78, 10.87], [3.3, 6.23, 7.25], [3.82, 8.74, 5.43], [9.67, 3.11, 7.73]], "Ta": [[5.17, 3.04, 7.49], [3.78, 9.57, 3.57], [3.76, 1.59, 4.28], [2.71, 4.72, 6.1], [2.38, 3.25, 9.85], [4.04, 7.92, 7.08], [1.3, 6.86, 3.41], [6.67, 1.47, 2.16], [6.36, 5.33, 5.38], [7.66, 0.62, 8.54], [6.73, 8.67, 2.08], [10.37, 5.66, 0.98], [0.76, 9.5, 8.1], [9.58, 1.03, 3.58], [2.75, 6.62, 0.15], [8.95, 7.22, 8.92], [6.58, 0.2, 5.59]]}}, "density": {"method": "The volume that VASP's r²SCAN+rVV10 gave after the learned potential's quench.", "known_error": "It was 4% from the measured density (root mean square) in 45 oxide glasses and dense films.", "g_per_cm3": 5.8}, "thermal_conductivity": {"method": "Calculated by the harmonic theory of Allen and Feldman, in r²SCAN+rVV10 without spin, by our plane-wave PAW DFT code. That relaxed the cell's atoms again at its volume, to 0.003 eV/Å, and found its force constants by perturbation theory, at 500 eV and Γ. They were interpolated to 4×4×4 wavevectors, with the long-ranged forces of the Born charges. A mode's diffusivity sums its couplings to the others by the heat flux, and we gave that sum's delta function a Gaussian's standard deviation of 1.2 meV, which is four spacings of the lower half of the modes. The modes have Bose–Einstein statistics, and the structure is frozen at every temperature. Anharmonicity, the long free paths of sound waves, any electrons' heat and a film's interfaces are left out.", "known_error": "It usually reads low, and it failed its check on films. For about 55 bulk oxide glasses at room temperature, it gave a median 0.8 of the measured value, and 0.65 to 1.1 for eight in ten. About a quarter of those were measured as diffusivities, which we multiplied by our own heat capacities. For 19 oxide and nitride films the median was 0.8 too, but that range was 0.5 to 1.6, and it predicted the changes between one laboratory's films no better than assuming none. In–Zn and In–Ga–Zn oxides read 0.45 to 0.75, and no oxide of Hf or Zr could be checked. Other temperatures are nearly unchecked, and the cold values can be much lower still, as Si₃N₄'s was at 100 K.", "at_300_k_w_per_m_k": 0.782, "along_x_y_and_z_at_300_k_w_per_m_k": [0.795, 0.77, 0.782], "by_temperature_w_per_m_k": {"100 K": 0.367, "150 K": 0.521, "200 K": 0.634, "250 K": 0.719, "300 K": 0.782, "400 K": 0.867, "500 K": 0.917, "600 K": 0.949}}, "dielectric_response": {"method": "Perturbation theory in r²SCAN+rVV10 by our DFT code, on a shifted 2×2×2 mesh, with the ions' part from the harmonic modes at Γ. One soft mode can dominate that part in a cell.", "known_error": "These weren't themselves checked against measurements. In 356 oxide cells both constants were a median 2% above those of a method in VASP, whose static constant erred by about 25% against measured oxides. That one was 1.6 to 1.8 times too high for five of nine films with much La or Zr, and only 0.4 to 0.6 of the four highest measured constants, those of Nb₂O₅, SrTa₂O₆, LaLuO₃ and a bismuth borate.", "electronic_dielectric_constant": 3.5, "static_dielectric_constant": 11.2, "mean_born_charges_e": {"Al": 3.13, "O": -2.14, "Ta": 5.42}}, "run_times": ["r²SCAN+rVV10 relaxation, perturbation theory with a field and Allen–Feldman sums in our DFT code (102 atoms): 500 s on 16 vCPUs (AMD EPYC)."]}